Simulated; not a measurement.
{"formula": "Y2Fe3Ni", "space_group": "R-3m", "property": "band gap", "method": {"name": "HSE06, without phonons or spin–orbit coupling", "program": "dft", "known_error": "In our tests HSE06 closed several narrow gaps, of up to 0.3 eV, and an optical one of 0.75 eV. A zero can also be false where the real crystal has a lower symmetry."}, "notes": ["The remaining notes are on the crystal's structure and ground state.", "r²SCAN puts the magnetic metals Cr, Fe and Co too low in energy beside many of their compounds, so one that has been made can seem unstable, most of all where that element is among its competing phases.", "r²SCAN can give a metal moments that are too large, or that the real one lacks, and can choose the wrong order."], "structure": {"cell": {"a": 5.151, "c": 12.874}, "sites": [["Y", "6c", 0, 0, 0.3753], ["Fe", "9d", 0.5, 0, 0.5], ["Ni", "3a", 0, 0, 0]], "relaxed_in": "r²SCAN", "starting_structure": "a guess, made by putting other elements into another crystal's structure, and relaxing or resizing it with learned potentials"}, "values": {"band_gap_eV": 0.0}, "ground_state": {"method": "r²SCAN", "program": "dft", "energy_above_hull_meV_per_atom": 80, "band_gap_eV": 0.0, "magnetic_order": "ferromagnetic"}, "notes_on_the_results": {"notes": ["Neither spin has a gap at the Fermi level in HSE06."]}, "run_times": {"this_property": ["HSE06 single point with band energies (6 atoms, 196 k-points, bands at 9 k-points, spin-polarised): 57 s on 16 vCPUs (AMD EPYC).", "HSE06 single point (6 atoms, 196 k-points, spin-polarised): 37 s on 16 vCPUs (AMD EPYC).", "Together these used 25 vCPU-minutes."]}}